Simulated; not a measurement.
{"formula": "PbIn2S4", "space_group": "Pnma", "property": "large polarons", "method": {"name": "r²SCAN, by Fröhlich's model and Feynman's solution of it, from the band masses, the Born charges and the vibrations at Γ", "program": "dft", "known_error": "In our tests on six simple semiconductors and halides, the electrons' coupling lay within 20% of the value that follows from measurements in five (listed by Devreese, arXiv:cond-mat/0004497) and was half of it in CuCl (whose measured phonon we took from memory), and holes, edges of d or f bands and compounds of Pb, Bi or Po weren't tested."}, "notes": ["Spin–orbit coupling is left out. Where an edge is made of the levels of Pb or In, other than s levels, it can change that carrier's mass severalfold, and the other values change with the mass.", "Masses are in electron masses, at the polar phonons' energy from each band edge, and α is the Fröhlich coupling. The model leaves out short-range forces, which can trap a carrier whatever its α.", "Here k is in the reciprocal vectors of the cell that is given.", "The remaining notes are on the crystal's structure and ground state.", "With spin–orbit coupling a gap in r²SCAN is usually too narrow, so it needn't be nearer the real one than the gap without."], "caution": "The crystal's structure or ground state is in some doubt; see the notes after the results.", "structure": {"cell": {"a": 11.902, "b": 3.867, "c": 13.746}, "sites": [["Pb", "4c", 0.2541, 0.25, 0.1621], ["In", "4c", 0.0689, 0.25, 0.3872], ["In", "4c", 0.0802, 0.25, 0.9018], ["S", "4c", 0.0882, 0.25, 0.5724], ["S", "4c", 0.2946, 0.25, 0.8363], ["S", "4c", 0.3768, 0.25, 0.528], ["S", "4c", 0.4629, 0.25, 0.2807]], "relaxed_in": "r²SCAN", "starting_structure": "a measured one from the Crystallography Open Database"}, "values": {"electron_frohlich_coupling": 2.14, "electron_polaron_binding_meV": 58, "electron_polaron_mass_m_e": null, "hole_frohlich_coupling": 2.41, "hole_polaron_binding_meV": 65, "hole_polaron_mass_m_e": 2.3, "mean_longitudinal_polar_phonon_meV": 26}, "ground_state": {"method": "r²SCAN", "program": "dft", "energy_above_hull_meV_per_atom": 0, "magnetic_order": "none"}, "notes_on_the_results": {"notes": ["ε∞ is 9.11 and ε₀ is 50.8, and 1/ε∞ − 1/ε₀, as a mean over directions, is 0.0891. The longitudinal polar modes that screen most lie between 10 and 37 meV. One mean stands for them only roughly.", "Electrons, at the zone-boundary point k = (0, 0.5, 0): the conductivity mass is 0.77, and α uses ⟨√m⟩² = 1.0, over 2 bands. Summed over the polar modes, α is 2.14, and with a mean phonon of 26 meV the length √(ħ/2mω) is 11.9 Å. The polaron is bound by 57.8 meV, and its mass is 1.3. With the band's anisotropy, the coupling adds to the polaron's mass, to first order, as α = 2.52 would in a round band. The bands' mixing, which is left out, would make the polaron heavier. By direction and band, the masses run from about 0.48 to 3.1 or more, so one mass stands for them only roughly. The band is no ellipsoid, and by a rough estimate its warping could change the polaron's mass by over a fifth. So the polaron's mass counts as no value.", "Holes, at Γ: the conductivity mass is 1.4, and α uses ⟨√m⟩² = 1.3. Summed over the polar modes, α is 2.41, and with a mean phonon of 26 meV the length √(ħ/2mω) is 10.7 Å. The polaron is bound by 64.9 meV, and its mass is 2.3. Another valley at a point near k = (0, 0.22, 0), 0.06 eV further from the gap, is left out.", "Each band within 0.12 eV of an edge is calculated out to 0.4 Å⁻¹ from it, and interpolated smoothly between the calculated directions. The conductivity mass is from the carriers' mean squared speed in those bands, by Boltzmann's weights. Their kT is set to two fifths of the phonons' energy, so that a parabolic band's current would be carried at that energy.", "For the coupling and the range of masses, a band is taken as a parabola in each direction, which understates α and the polaron's mass where it flattens further out. Where it doesn't reach the phonons' energy, the parabola is fitted where it comes nearest to that, and is rough. In the coupling, a split-off band counts by its Boltzmann factor at 300 K, or is left out if it's over 0.04 eV away and flat in some direction. A polaron's mass is the conductivity mass times the factor that Feynman's whole solution gives for the ellipsoid that best fits its band.", "The remaining notes are on the crystal's structure and ground state.", "The crystal's relaxation moved far from the starting structure.", "Learned potentials relaxed some other structures of this formula and put them higher, and DFT didn't calculate them, so one may still be lower.", "Spin–orbit coupling narrows the gap in r²SCAN little, if at all. In our tests on such compounds of Pb, Bi or Po, that gap was typically 20 to 30% narrower than HSE06's, which may itself be too wide."]}, "run_times": {"this_property": ["r²SCAN DFPT Γ-point phonons, permittivity and Born charges with their ground state (28 atoms, 24 k-points, further k-points of its own for the field's response): 4.5 min on 16 vCPUs (Intel Xeon).", "r²SCAN DFPT Γ-point phonons with their ground state (28 atoms, 108 k-points): 7.5 min on 16 vCPUs (Intel Xeon).", "r²SCAN single point with band energies, 4 runs (28 atoms, 20 k-points): from 16 s (bands at 14 k-points) to 39 s (bands at 56 k-points) on 16 vCPUs (Intel Xeon), summing to 1.8 min.", "r²SCAN single point with band energies (28 atoms, 20 k-points, bands at 169 k-points): 74 s on 16 vCPUs (Intel Xeon).", "Together these used 4.0 vCPU-hours."]}}